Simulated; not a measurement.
{"formula": "In2UBr4F2", "space_group": "C2/m", "property": "effective masses", "method": {"name": "r²SCAN+rVV10 without spin–orbit coupling or phonons, as the bare bands' conductivity masses, averaged over each edge's carriers at 300 K", "program": "The DFT code and BoltzTraP2 26.3.1"}, "notes": ["A carrier's mass is the harmonic mean over directions.", "The distance to the next band is the least at one k-point, among the states within 0.1 eV of the edge.", "A density-of-states mass is that of one band with both spins which would hold as many carriers.", "The moments are held in their order, which a real crystal may have lost at 300 K. Another order, even of nearly the same energy, can halve or double a heavy mass.", "Values are capped at 50 mₑ. A heavier mass is only rough, and the interpolation's noise can make it far too light.", "In reality an actinide's 5f bands are much changed by spin–orbit coupling and by correlation, which are left out, so the figures for any edge that is made of them are only a rough guide.", "Coordinates of k are in the reciprocal axes of the conventional cell.", "The remaining notes are on the crystal's structure and ground state.", "A partly filled 5f shell has several states in r²SCAN, and a calculation can end in one that is up to 0.1 eV per atom above the lowest, with another gap and another ranking of the magnetic orders.", "The ground state's moments on uranium are the spins alone, without the orbital moments that spin–orbit coupling brings. The real moments on uranium, and their order, may be quite different, or they may vanish.", "r²SCAN puts the filled 5f levels of uranium too high and the empty ones too low, so the real gap may be much wider than r²SCAN's, as it was by 1.5 to 2 eV in our tests of three dioxides.", "With spin–orbit coupling a gap in r²SCAN+rVV10 is usually too narrow, so it needn't be nearer the real one than the gap without.", "r²SCAN+rVV10 can choose the wrong magnetic order, or give one to a crystal that really has none."], "caution": "Some of these results are doubtful; see the notes after them.", "values": {"electron_mass_mₑ": 30, "electron_masses_by_direction_mₑ": {"at 16° from [10−1]": 19, "along b": 37, "at 22° from [101]": "over 50"}, "electron_density_of_states_mass_mₑ": 10, "effective_density_of_conduction_states_at_300_K_per_cm3": 8.2e+20, "conduction_bottom_at": "zone-boundary point k = (1, 0, 0)", "distance_to_the_next_conduction_band_of_its_spin_eV": 0.0, "distance_to_the_conduction_bottom_of_the_other_spin_eV": 0.5, "hole_mass_mₑ": 21, "hole_masses_by_direction_mₑ": {"along b": 9.0, "at 9° from the normal to the ab plane": 43, "at 9° from a": "over 50"}, "hole_density_of_states_mass_mₑ": 8.1, "effective_density_of_valence_states_at_300_K_per_cm3": 5.8e+20, "valence_top_at": "zone-boundary point k = (0, 0, 0.5)", "distance_to_the_next_valence_band_of_its_spin_eV": 0.12, "distance_to_the_valence_top_of_the_other_spin_eV": 0.77}, "structure": {"cell": {"a": 11.648, "b": 7.86, "c": 5.613, "beta": 97.02}, "sites": [["In", "4i", 0.3298, 0, 0.7085], ["U", "2a", 0, 0, 0], ["Br", "8j", 0.1182, 0.2579, 0.771], ["F", "4i", 0.1357, 0, 0.2717]], "relaxed_in": "r²SCAN+rVV10", "starting_structure": "a calculated one from the Alexandria database"}, "ground_state": {"method": "r²SCAN+rVV10", "program": "dft", "energy_above_hull_meV_per_atom": 85, "magnetic_order": "ferromagnetic", "kind_of_order_is_decided_in_this_method": false}, "notes_on_the_results": {"notes": ["Electrons, whose edge lies at the zone-boundary point k = (1, 0, 0): 19.1 mₑ at 16° from [10−1], 36.9 along b and 51 at 22° from [101], with a harmonic mean of 30.3. Their density-of-states mass, that of one band with both spins which would hold as many carriers as all their valleys do, is 10.2 mₑ. At the edge's own wavevector, the next band of its spin lies 0.05 eV higher. Among the states within 0.1 eV of the edge, that vertical distance falls to zero. The other spin's edge lies about 0.50 eV higher.", "Holes, whose edge lies at the zone-boundary point k = (0, 0, 0.5): 8.97 mₑ along b, 42.7 at 9° from the normal to the ab plane and 110 at 9° from a, with a harmonic mean of 20.8. Their density-of-states mass, that of one band with both spins which would hold as many carriers as all their valleys do, is 8.12 mₑ. At the edge's own wavevector, the next band of its spin lies 0.21 eV lower. Among the states within 0.1 eV of the edge, that vertical distance falls to about 0.12 eV. The other spin's edge lies about 0.77 eV lower.", "HSE06 puts the valence top at zone-boundary point k = (0.5, 0.5, −0.5), so the holes' masses may differ from these.", "The gap of these bands, 1.38 eV, is well under HSE06's, 3.25, so their edges may be other states than the real ones, or have other shapes.", "The remaining notes are on the crystal's structure and ground state.", "The crystal's strongest bonds, judged by their lengths, formed layers before its relaxation, and now form a three-dimensional network.", "The magnetic order is undecided, since the lowest states are too close to rank with confidence.", "The gap depends on the order: in r²SCAN+rVV10 and on the same k-points, another state, with opposed spins and no net moment, has a gap that is 0.05 eV wider."], "on_the_method": {"known_error": "We have no test on magnets or on bands as narrow as its electrons' and holes', whose masses depend strongly on the functional, and whose real carriers often hop as small polarons."}}, "run_times": {"this_property": ["r²SCAN+rVV10 single point with band energies, 4 runs (9 atoms, 180 k-points, spin-polarised): from 36 s (bands at 67 k-points) to 86 s (bands at 320 k-points) on 16 vCPUs (Intel Xeon), summing to 3.9 min.", "BoltzTraP2, band interpolation and Boltzmann transport (9 atoms, 6 bands, 132 irreducible k-points): 5 s on 4 vCPUs (Intel Xeon).", "Together these used 62 vCPU-minutes."]}}